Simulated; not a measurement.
{"material": "amorphous In₆₇Sn₁₈Zn₉Al₆ oxide", "nominal_atomic_percent": {"Al": 2.36, "In": 26.33, "O": 60.71, "Sn": 7.07, "Zn": 3.54}, "how_its_cells_were_made": "The learned potential PET-MAD-S 1.6 cooled 6 melts of about 99 atoms (starting temperature 3100 to 3600 K) at 68 to 220 K/ps, with its pressure corrected to DFT's, to 45% of their starting temperature, and then to 300 K in a few ps. VASP, in r²SCAN+rVV10 without spin, then relaxed each glass's atoms and volume at 0 K. Springs kept the hot anions from pairing. So fast a quench leaves more disorder than a real glass has, and the composition may really crystallise or unmix.", "cell": "Number 2 of 6. One cell's values scatter about the glass's.", "atoms_in_the_cell": {"Al": 3, "In": 27, "O": 62, "Sn": 7, "Zn": 3}, "structure": {"method": "A learned potential's quench, last relaxed in r²SCAN+rVV10 by our DFT code.", "cubic_cell_side_angstrom": 10.874, "positions_angstrom": {"Al": [[5.62, 9.07, 6.56], [3.92, 5.48, 1.44], [4.05, 8.7, 1.16]], "In": [[9.14, 9.79, 2.52], [1.23, 7.53, 2.15], [2.19, 10.13, 3.65], [9.5, 1.9, 7.13], [4.67, 4.25, 4.61], [2.41, 5.04, 7.89], [6.14, 10.81, 0.1], [5.3, 4.52, 7.44], [7.46, 7.0, 4.42], [1.23, 4.35, 0.44], [9.65, 4.97, 2.7], [4.69, 2.94, 10.34], [3.3, 7.12, 4.61], [1.17, 4.31, 5.2], [9.28, 2.07, 0.38], [9.48, 10.42, 9.28], [7.61, 4.45, 9.66], [3.75, 10.3, 8.93], [7.3, 7.31, 8.2], [1.19, 10.12, 6.74], [8.26, 4.36, 5.71], [10.29, 4.87, 8.23], [1.26, 10.69, 0.56], [1.61, 1.92, 8.69], [3.7, 2.04, 2.4], [0.16, 1.58, 3.58], [3.2, 1.7, 5.71]], "O": [[10.81, 6.46, 9.7], [6.32, 8.12, 3.25], [0.71, 5.98, 6.77], [7.58, 3.2, 0.52], [7.64, 2.38, 6.14], [9.33, 8.6, 4.3], [7.53, 5.75, 2.56], [5.35, 8.4, 8.08], [5.91, 5.86, 8.86], [2.88, 3.15, 4.2], [5.45, 0.67, 8.99], [8.14, 8.65, 1.15], [5.14, 1.6, 0.89], [10.23, 8.89, 6.71], [1.91, 3.15, 6.82], [7.29, 8.38, 6.2], [4.76, 9.26, 10.43], [9.34, 6.02, 4.77], [4.58, 8.67, 5.22], [2.67, 0.84, 10.15], [10.22, 3.9, 0.97], [10.24, 6.76, 1.67], [4.75, 7.08, 0.86], [8.11, 0.36, 10.66], [8.2, 3.47, 3.58], [9.23, 3.13, 9.01], [1.84, 0.96, 2.27], [9.61, 0.76, 5.17], [1.08, 3.94, 9.26], [9.44, 1.01, 2.36], [2.22, 6.07, 1.04], [5.11, 9.99, 1.87], [3.13, 8.43, 2.82], [2.86, 0.52, 7.36], [2.05, 9.11, 8.38], [6.38, 3.1, 8.64], [1.21, 6.36, 4.08], [10.8, 9.04, 10.46], [4.98, 2.72, 6.28], [8.37, 5.53, 7.68], [0.17, 3.63, 3.57], [0.06, 0.61, 7.89], [3.1, 3.65, 1.06], [1.39, 0.61, 5.03], [5.39, 4.61, 0.78], [8.59, 8.52, 9.18], [7.84, 6.27, 10.63], [7.44, 10.61, 4.01], [10.16, 3.71, 6.34], [10.81, 1.0, 10.41], [1.67, 8.63, 5.25], [3.77, 3.71, 8.73], [2.91, 6.57, 9.21], [2.35, 8.78, 0.43], [4.01, 0.41, 4.0], [4.13, 5.71, 3.22], [5.77, 10.76, 6.18], [5.53, 2.89, 3.28], [3.61, 5.51, 6.11], [8.19, 0.13, 7.53], [0.45, 9.53, 2.41], [6.39, 5.33, 5.52]], "Sn": [[10.83, 7.4, 5.39], [8.67, 9.92, 5.79], [1.46, 7.81, 9.72], [9.36, 7.53, 10.82], [6.31, 1.44, 7.36], [6.73, 3.93, 2.12], [5.53, 9.91, 3.81]], "Zn": [[6.7, 7.22, 1.42], [4.71, 7.24, 9.65], [8.03, 1.62, 4.13]]}}, "density": {"method": "The volume that VASP's r²SCAN+rVV10 gave after the learned potential's quench.", "known_error": "It was 4% from the measured density (root mean square) in 45 oxide glasses and dense films.", "g_per_cm3": 6.72}, "thermal_conductivity": {"method": "Calculated by the harmonic theory of Allen and Feldman, in r²SCAN+rVV10 without spin, by our plane-wave PAW DFT code. That relaxed the cell's atoms again at its volume, to 0.003 eV/Å, and found its force constants by perturbation theory, at 500 eV and Γ. They were interpolated to 4×4×4 wavevectors, with the long-ranged forces of the Born charges. A mode's diffusivity sums its couplings to the others by the heat flux, and we gave that sum's delta function a Gaussian's standard deviation of 1 meV, which is four spacings of the lower half of the modes. The modes have Bose–Einstein statistics, and the structure is frozen at every temperature. Anharmonicity, the long free paths of sound waves, any electrons' heat and a film's interfaces are left out.", "known_error": "It usually reads low, and it failed its check on films. For about 55 bulk oxide glasses at room temperature, it gave a median 0.8 of the measured value, and 0.65 to 1.1 for eight in ten. About a quarter of those were measured as diffusivities, which we multiplied by our own heat capacities. For 19 oxide and nitride films the median was 0.8 too, but that range was 0.5 to 1.6, and it predicted the changes between one laboratory's films no better than assuming none. In–Zn and In–Ga–Zn oxides read 0.45 to 0.75, and no oxide of Hf or Zr could be checked. Other temperatures are nearly unchecked, and the cold values can be much lower still, as Si₃N₄'s was at 100 K.", "at_300_k_w_per_m_k": 0.829, "along_x_y_and_z_at_300_k_w_per_m_k": [0.845, 0.857, 0.786], "by_temperature_w_per_m_k": {"100 K": 0.455, "150 K": 0.606, "200 K": 0.71, "250 K": 0.781, "300 K": 0.829, "400 K": 0.888, "500 K": 0.919, "600 K": 0.937}}, "dielectric_response": {"method": "Perturbation theory in r²SCAN+rVV10 by our DFT code, on a shifted 2×2×2 mesh, with the ions' part from the harmonic modes at Γ. One soft mode can dominate that part in a cell.", "known_error": "These weren't themselves checked against measurements. In 356 oxide cells both constants were a median 2% above those of a method in VASP, whose static constant erred by about 25% against measured oxides. That one was 1.6 to 1.8 times too high for five of nine films with much La or Zr, and only 0.4 to 0.6 of the four highest measured constants, those of Nb₂O₅, SrTa₂O₆, LaLuO₃ and a bismuth borate.", "electronic_dielectric_constant": 4.44, "static_dielectric_constant": 19.1, "mean_born_charges_e": {"Al": 2.83, "In": 3.31, "O": -2.14, "Sn": 4.01, "Zn": 2.31}}, "notes_on_the_results": {"remarks": ["1 of the 6 melts showed Bragg peaks at first, and ended amorphous only when cooled again, faster."]}, "run_times": ["r²SCAN+rVV10 relaxation, perturbation theory with a field and Allen–Feldman sums in our DFT code (102 atoms): 751 s on 16 vCPUs (AMD EPYC)."]}